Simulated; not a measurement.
{"material": "amorphous SiO₂/largely crystalline HfO₂ with an oxide layer of 75% Ba and 25% La", "family": "dipole layers between amorphous silica and largely crystalline hafnia", "design": {"dopant": "Ba", "codopant": "La", "share": 25}, "added_cations_1e14_per_cm2": {"Ba": 5.44, "La": 1.81}, "method": "Learned potentials made this structure. NEP89 quenched the two films, and PET-MAD relaxed them, and then, with every mass set to 25 u, melted the middle of the stack at 5000 K, held it at 3200 K for 4.5 ps, cooled it to 1400 K in 9 ps and then to 100 K, and relaxed it. r²SCAN at 500 eV (PAW, Γ point, dipole correction) then relaxed it for up to 12 steps, towards 0.12 eV/Å. Atoms tagged 0 stayed where the potentials put them, and those tagged 2 moved as one body. The undoped stacks' and crystalline oxides' values were calculated beforehand in the DFT code, with the same PAW files. A threshold shift is the vacuum step of a blank, which is the same stack with a layer of HfO₂, less this stack's.", "check_against_measurements": "This method missed its check: for six elements, differences between mean shifts were 0.32 V off, where 0.25 was allowed and predicting no change gives 0.44. That supports a large change's direction, and not its size. The other quantities are unchecked. No measured shift was compared for Ba.", "limits": "There is no silicon channel, gate metal or fixed charge, and the layer was put at the interface by hand. The potentials have no explicit long-range electrostatics. PET-MAD's energies favour large dipoles more than r²SCAN's do, so it probably exaggerates differences between layers. The slab's free faces can set its gap. The melt's height is fixed by an assumed volume for each oxide, which the added thickness mostly repeats.", "note": "This is one small glass. Its step scatters from glass to glass by 0.6 to 1.2 V, depending on the layer, so only the mean of many is a prediction. A state's shares are as the DFT code divides it among the atoms, and another division would give other shares.", "zero_of_the_shifts": "The blank only adds HfO₂ to HfO₂, which should shift nothing, yet its vacuum step lies 0.26 ± 0.05 V from that of the stack with no layer, for an unknown cause. So the zero of these shifts is unsure by about that much, and those from the blank were mostly more negative than the measured ones.", "threshold_shift_of_all_cells_V": {"mean": -1.266, "standard_error": 0.076, "cells": 128, "mean_from_the_stack_with_no_layer": -1.001}, "r2SCAN": {"vacuum_step_hafnia_less_silica_eV": -0.192, "slab_gap_eV": 4.154, "highest_filled_state_shares": {"Si": 0.02, "O": 0.95, "Hf": 0.0, "Ba": 0.02, "La": 0.0}, "lowest_empty_state_shares": {"Si": 0.14, "O": 0.59, "Hf": 0.1, "Ba": 0.08, "La": 0.09}, "threshold_shift_V": -0.429, "largest_force_left_eV_per_angstrom": 0.562, "dopants": {"Ba": {"effective_coordination_number": 5.4, "oxygen_bond_angstrom": 2.725, "share_of_its_oxygens_on_Si": 0.79, "share_of_its_oxygens_on_Hf": 0.32}, "La": {"effective_coordination_number": 5.56, "oxygen_bond_angstrom": 2.401, "share_of_its_oxygens_on_Si": 0.42, "share_of_its_oxygens_on_Hf": 0.75}}, "Si_O_Si_bridges": 40, "oxygens_on_one_Si": 16, "O_O_bonds": 0}, "structure_from_the_learned_potentials": {"cell_angstrom": [10.5, 10.5, 30.0], "elements": "Si O O Si Si O O O O Si O O O Si O Si O Si O O O O Si O Si Si Si Si O O Si O O O Si Si Si Si O O O O Si O O O Si O O O O O O O O Si O O O O O O O O O Si O Si O Si O Si O O O Hf O O Hf O Hf Hf Hf O O Hf Hf O Hf O O O Hf O Hf O O O O O Hf Hf O O Hf O Hf O O O O O O Hf Hf O O Hf O O O O O Hf O Hf O O O Hf O Hf O O O Hf Hf O O Hf O O O O Ba Ba La Ba O O Ba O Ba O O Ba O O La O O", "tags": "01111010111010101101110001110011001101001000010100111111110111100010000121221121212121122221121111212221221111211112212212112222221221121211212111111111111111111", "positions_angstrom": [[6.169, 8.598, 8.578], [10.493, 10.258, 12.221], [9.884, 3.205, 9.847], [9.4, 10.063, 11.114], [7.061, 10.229, 13.103], [3.147, 6.063, 6.819], [3.175, 4.863, 10.844], [7.966, 6.501, 6.075], [5.162, 8.081, 9.772], [6.737, 0.764, 17.219], [0.782, 4.041, 15.19], [3.481, 0.656, 8.238], [6.226, 3.203, 11.808], [1.668, 5.991, 7.509], [6.486, 8.869, 13.745], [1.436, 3.488, 6.21], [9.303, 8.872, 15.542], [9.135, 10.446, 15.348], [7.749, 8.847, 8.769], [2.993, 5.474, 14.774], [5.307, 1.173, 10.223], [1.622, 7.662, 13.967], [9.06, 3.06, 6.555], [9.16, 4.525, 7.2], [2.323, 1.757, 8.426], [10.431, 4.0, 11.205], [5.345, 1.879, 11.675], [2.121, 6.1, 10.501], [2.502, 4.258, 5.197], [5.231, 5.897, 5.419], [8.689, 7.747, 9.569], [9.337, 4.283, 12.31], [0.892, 1.212, 8.948], [1.892, 6.64, 8.989], [4.258, 8.214, 11.181], [2.322, 4.227, 15.544], [6.396, 6.218, 6.563], [2.841, 7.121, 14.853], [6.425, 4.864, 7.5], [9.197, 1.808, 7.589], [5.23, 7.187, 12.061], [5.918, 7.503, 7.418], [6.14, 3.351, 6.923], [2.119, 2.193, 6.874], [5.834, 2.175, 7.993], [2.901, 2.83, 9.468], [3.899, 4.96, 5.846], [3.959, 9.618, 11.783], [10.445, 3.09, 5.615], [4.702, 3.563, 6.174], [4.395, 7.604, 14.476], [10.456, 0.852, 15.343], [0.648, 5.537, 10.959], [1.286, 3.125, 11.624], [2.824, 7.382, 11.14], [2.779, 3.269, 11.026], [3.757, 2.357, 11.945], [9.063, 0.708, 10.01], [7.493, 2.953, 6.04], [6.769, 6.24, 14.012], [8.015, 6.874, 10.709], [9.819, 8.67, 10.304], [8.064, 0.435, 14.174], [9.209, 6.753, 8.407], [0.376, 6.528, 6.588], [5.028, 0.92, 8.657], [8.307, 0.59, 16.716], [9.854, 1.72, 9.071], [5.696, 10.062, 8.157], [9.309, 6.097, 6.958], [1.32, 4.409, 7.57], [5.766, 7.403, 13.585], [7.376, 10.141, 22.986], [9.144, 6.229, 20.789], [2.122, 2.406, 24.751], [5.626, 3.777, 23.276], [2.673, 7.523, 16.4], [0.633, 8.608, 19.028], [3.878, 6.36, 24.379], [3.874, 8.672, 19.167], [2.126, 3.776, 23.278], [4.418, 3.099, 17.114], [9.125, 9.027, 23.278], [5.56, 8.76, 21.168], [5.628, 5.215, 24.802], [5.517, 9.969, 19.482], [0.379, 7.345, 20.652], [7.374, 7.615, 22.794], [0.378, 6.362, 24.379], [0.373, 7.614, 22.794], [9.126, 7.657, 24.752], [0.45, 5.932, 19.05], [2.17, 10.0, 19.521], [5.627, 10.465, 24.801], [9.064, 4.744, 19.308], [0.677, 0.807, 18.87], [9.262, 4.462, 17.309], [9.102, 1.026, 20.611], [2.123, 7.655, 24.754], [7.36, 3.492, 19.231], [2.125, 9.026, 23.28], [7.377, 6.362, 24.378], [3.87, 7.614, 22.795], [5.786, 9.976, 17.263], [0.376, 1.113, 24.376], [0.376, 10.14, 22.988], [0.372, 2.072, 20.658], [5.659, 6.244, 20.94], [3.821, 0.707, 19.064], [3.899, 5.904, 19.168], [0.372, 2.364, 22.792], [0.393, 3.425, 19.185], [7.34, 6.012, 19.044], [7.378, 2.137, 20.681], [5.711, 4.803, 19.469], [9.126, 10.465, 24.802], [3.869, 2.364, 22.793], [2.138, 4.79, 19.409], [0.377, 4.891, 22.989], [2.126, 10.464, 24.802], [2.195, 3.502, 21.05], [5.623, 2.407, 24.747], [2.117, 6.215, 20.92], [3.879, 7.314, 20.715], [2.128, 5.214, 24.803], [3.876, 1.113, 24.377], [9.123, 2.407, 24.748], [3.876, 4.89, 22.988], [5.623, 7.656, 24.75], [9.126, 3.778, 23.276], [7.145, 8.679, 19.157], [7.376, 1.113, 24.375], [3.875, 10.14, 22.988], [9.164, 8.714, 21.075], [2.118, 0.934, 20.985], [5.625, 9.028, 23.278], [3.882, 2.054, 20.711], [7.371, 2.366, 22.791], [5.588, 3.507, 21.13], [7.408, 7.373, 20.672], [9.127, 5.215, 24.802], [9.134, 3.5, 21.116], [7.377, 4.892, 22.986], [2.135, 8.76, 21.148], [2.13, 10.449, 13.378], [9.654, 7.204, 12.831], [9.168, 9.921, 18.958], [6.189, 5.264, 10.406], [5.632, 0.954, 20.925], [7.025, 0.926, 18.848], [7.512, 3.691, 14.033], [7.919, 9.787, 11.796], [0.177, 6.904, 16.648], [4.001, 3.316, 19.098], [6.024, 2.023, 16.524], [5.227, 7.38, 17.047], [3.337, 2.945, 15.403], [5.911, 0.843, 12.808], [0.046, 2.666, 16.92], [5.432, 4.682, 17.299], [2.374, 4.292, 17.24]]}, "structure_after_r2SCAN": {"cell_angstrom": [10.5, 10.5, 30.0], "elements": "Si O O Si Si O O O O Si O O O Si O Si O Si O O O O Si O Si Si Si Si O O Si O O O Si Si Si Si O O O O Si O O O Si O O O O O O O O Si O O O O O O O O O Si O Si O Si O Si O O O Hf O O Hf O Hf Hf Hf O O Hf Hf O Hf O O O Hf O Hf O O O O O Hf Hf O O Hf O Hf O O O O O O Hf Hf O O Hf O O O O O Hf O Hf O O O Hf O Hf O O O Hf Hf O O Hf O O O O Ba Ba La Ba O O Ba O Ba O O Ba O O La O O", "tags": "01111010111010101101110001110011001101001000010100111111110111100010000121221121212121122221121111212221221111211112212212112222221221121211212111111111111111111", "positions_angstrom": [[6.169, 8.598, 8.578], [10.536, 10.301, 12.161], [9.872, 3.2, 9.846], [9.428, 10.055, 11.085], [7.132, 10.215, 13.096], [3.147, 6.063, 6.819], [3.176, 4.847, 10.851], [7.966, 6.501, 6.075], [5.156, 8.06, 9.748], [7.199, 0.537, 17.176], [1.749, 3.024, 14.849], [3.481, 0.656, 8.238], [6.198, 3.198, 11.772], [1.668, 5.991, 7.509], [6.504, 8.871, 13.72], [1.436, 3.488, 6.21], [9.443, 8.641, 15.101], [9.352, 10.228, 15.167], [7.749, 8.847, 8.769], [3.107, 5.328, 14.513], [5.317, 1.154, 10.22], [1.697, 7.585, 14.121], [9.06, 3.06, 6.555], [9.16, 4.525, 7.2], [2.323, 1.757, 8.426], [10.428, 3.985, 11.215], [5.348, 1.854, 11.671], [2.123, 6.088, 10.505], [2.502, 4.258, 5.197], [5.231, 5.897, 5.419], [8.69, 7.749, 9.568], [9.35, 4.272, 12.334], [0.892, 1.212, 8.948], [1.892, 6.64, 8.989], [4.268, 8.205, 11.162], [3.034, 3.894, 15.254], [6.396, 6.218, 6.563], [2.974, 6.948, 14.843], [6.425, 4.864, 7.5], [9.197, 1.808, 7.589], [5.25, 7.184, 12.032], [5.918, 7.503, 7.418], [6.14, 3.351, 6.923], [2.119, 2.193, 6.874], [5.834, 2.175, 7.993], [2.911, 2.834, 9.46], [3.899, 4.96, 5.846], [4.0, 9.62, 11.742], [10.445, 3.09, 5.615], [4.702, 3.563, 6.174], [4.461, 7.569, 14.457], [10.723, 0.558, 15.22], [0.654, 5.516, 10.949], [1.281, 3.102, 11.6], [2.835, 7.369, 11.143], [2.776, 3.252, 11.029], [3.754, 2.318, 11.935], [9.06, 0.687, 9.978], [7.493, 2.953, 6.04], [6.802, 6.23, 13.968], [7.998, 6.879, 10.697], [9.835, 8.658, 10.284], [8.18, 0.374, 14.164], [9.209, 6.753, 8.407], [0.376, 6.528, 6.588], [5.028, 0.92, 8.657], [8.714, 0.192, 16.664], [9.854, 1.72, 9.071], [5.696, 10.062, 8.157], [9.309, 6.097, 6.958], [1.32, 4.409, 7.57], [5.809, 7.4, 13.542], [7.946, 9.968, 22.904], [9.734, 6.056, 20.694], [2.692, 2.232, 24.67], [6.196, 3.604, 23.194], [2.922, 7.117, 16.446], [1.153, 8.473, 18.964], [4.448, 6.187, 24.297], [4.397, 8.514, 19.096], [2.696, 3.602, 23.196], [5.04, 3.013, 17.032], [9.695, 8.854, 23.197], [6.106, 8.584, 21.091], [6.198, 5.042, 24.72], [6.047, 9.8, 19.44], [0.951, 7.179, 20.567], [7.944, 7.442, 22.713], [0.948, 6.189, 24.297], [0.943, 7.441, 22.712], [9.695, 7.483, 24.67], [1.033, 5.787, 18.947], [2.705, 9.858, 19.468], [6.197, 10.292, 24.72], [9.672, 4.579, 19.202], [1.229, 0.674, 18.776], [9.918, 4.335, 17.16], [9.655, 0.893, 20.554], [2.693, 7.482, 24.672], [7.952, 3.334, 19.136], [2.695, 8.853, 23.198], [7.947, 6.188, 24.296], [4.44, 7.441, 22.714], [6.18, 9.808, 17.246], [0.946, 0.939, 24.294], [0.946, 9.966, 22.906], [0.935, 1.942, 20.566], [6.232, 6.086, 20.844], [4.353, 0.559, 19.028], [4.467, 5.758, 19.057], [0.942, 2.19, 22.71], [0.985, 3.274, 19.06], [7.955, 5.857, 18.964], [7.92, 1.988, 20.603], [6.314, 4.664, 19.392], [9.696, 10.292, 24.72], [4.439, 2.19, 22.711], [2.705, 4.642, 19.307], [0.947, 4.718, 22.907], [2.696, 10.291, 24.721], [2.753, 3.35, 20.948], [6.193, 2.234, 24.666], [2.687, 6.03, 20.822], [4.439, 7.147, 20.633], [2.698, 5.04, 24.722], [4.446, 0.94, 24.295], [9.693, 2.234, 24.666], [4.446, 4.717, 22.907], [6.193, 7.483, 24.668], [9.696, 3.604, 23.194], [7.7, 8.53, 19.093], [7.946, 0.94, 24.293], [4.445, 9.966, 22.907], [9.719, 8.542, 21.003], [2.658, 0.78, 20.926], [6.195, 8.854, 23.196], [4.437, 1.912, 20.628], [7.941, 2.193, 22.71], [6.17, 3.35, 21.039], [7.993, 7.211, 20.588], [9.697, 5.042, 24.72], [9.727, 3.351, 21.018], [7.947, 4.719, 22.904], [2.693, 8.584, 21.069], [2.147, 10.45, 13.35], [9.601, 7.131, 12.867], [9.697, 9.808, 18.947], [6.177, 5.26, 10.412], [6.18, 0.798, 20.867], [7.538, 0.764, 18.784], [7.304, 3.606, 14.079], [7.958, 9.762, 11.781], [0.405, 6.941, 16.64], [4.573, 3.197, 19.015], [6.582, 1.839, 16.484], [5.521, 7.236, 16.934], [4.492, 3.15, 15.052], [5.992, 0.853, 12.802], [0.621, 2.447, 16.746], [6.083, 4.564, 17.229], [2.998, 3.894, 16.968]]}, "run_times": ["melt and quench of 2 cells with the learned potential PET-MAD, 64 runs (161 atoms): 2,527 to 5,559 s each on 4 vCPUs (AMD EPYC, Intel Xeon).", "r²SCAN relaxation, 128 runs (161 atoms): 138 to 1,475 s each on 16 vCPUs (AMD EPYC, Intel Xeon).", "HSE06 single point, 4 runs (161 atoms): 414 to 770 s each on 16 vCPUs (AMD EPYC, Intel Xeon)."]}